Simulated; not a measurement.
{"formula": "CaGa2Sb2O7", "space_group": "R32", "property": "refractive index and optical absorption", "method": {"name": "r²SCAN by independent particles, moved to HSE06's gap, without excitons, local fields, phonons or spin–orbit coupling", "program": "dft", "known_error": "In our tests on 54 crystals with direct gaps over 1.2 eV, it missed the refractive index measured below the gap by 3% on average, while Abbe numbers were about a quarter too high, and absorption near the edge was often only half the measured."}, "notes": ["Local fields, which are strong in a molecule or a molecular ion, would lower the index most along its bonds, and can halve the birefringence.", "Coordinates of k are in the reciprocal axes of the conventional cell.", "The remaining notes are on the crystal's structure and ground state.", "The gap in r²SCAN is typically 20 to 30% too narrow, by our tests."], "structure": {"cell": {"a": 5.334, "c": 23.166}, "sites": [["Ca", "3a", 0, 0, 0], ["Ga", "6c", 0, 0, 0.4221], ["Sb", "6c", 0, 0, 0.2237], ["O", "3b", 0, 0, 0.5], ["O", "18f", 0.0115, 0.6446, 0.9361]], "relaxed_in": "r²SCAN", "starting_structure": "a calculated one, made by putting other elements into a structure from the Materials Project or the Crystallography Open Database and relaxing it with the learned potential PET-OMat"}, "values": {"refractive_index_at_long_wavelengths": 1.89, "electronic_permittivity": 3.58, "refractive_index_at_589_nm": 1.94, "refractive_index_at_589_nm_by_polarisation": {"across c": 1.98, "along c": 1.86}, "birefringence_at_long_wavelengths": 0.107, "birefringence_at_589_nm": 0.126, "abbe_number": 24, "onset_of_direct_absorption_at_1_per_μm_eV": 4.52, "onset_above_band_gap_eV": 0.27, "onset_of_direct_absorption_at_10_per_μm_eV": 4.53, "direct_absorption_at_589_nm_per_μm": 0, "efficiency_of_an_ideal_solar_cell_0.5_μm_thick_by_direct_absorption_percent": 0.0}, "ground_state": {"method": "r²SCAN", "program": "dft", "energy_above_hull_meV_per_atom": 56, "magnetic_order": "none"}, "notes_on_the_results": {"notes": ["Every transition is moved up by 0.80 eV, which makes the least direct gap 4.52 eV, as in HSE06. The band gap in HSE06 is 4.26 eV, and without phonons nothing is absorbed between the two.", "The transition across r²SCAN's least direct gap, at a point near k = (0.32, 0.37, 0.18), is allowed: its Kane energy 2|p|²/m is 1.16 eV, as a mean over polarisations (1.7 across c and 0.08 along c). Another strong transition lies only 0.06 eV higher, and isn't counted.", "The polarisations' onsets lie close together: their spread, from where one reaches 1 per μm to where all do, is 0.01 eV.", "Up to 12 eV, the mean ε₂, smoothed by 0.1 eV, has 5 peaks, of which the lowest in energy and the most prominent are 3.2 at 5.4 eV, 3.6 at 6.4 eV, 3.3 at 8.3 eV and 3.3 at 9.3 eV.", "The onsets share the error of HSE06's gap. In our tests on crystals other than halides to which it gave 4 to 6 eV, HSE06 missed 14 measured band gaps by 0.4 eV on average, nearly always too narrow, and 28 edges of absorption by as much, either way."]}, "run_times": {"this_property": ["HSE06 single point with band energies (12 atoms, 36 k-points, bands at 3 k-points): 29 s on 16 vCPUs (Intel Xeon 6975P-C).", "r²SCAN single point with independent-particle optics (12 atoms, 108 k-points, 99 bands, k·p interpolation between the k-points): 40 s on 4 vCPUs (AMD EPYC).", "r²SCAN single point with independent-particle optics (12 atoms, 108 k-points, 1 k-point for the optics, 28 empty bands): 15 s on 4 vCPUs (AMD EPYC).", "Together these used 11 vCPU-minutes."]}}